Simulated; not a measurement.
{"formula": "CoPd6Cu", "space_group": "Fm-3m", "property": "orbital make-up of the electronic states", "method": {"name": "r²SCAN, with Löwdin's projections of the states", "program": "our DFT code", "known_error": "In our tests on 61 crystals, our DFT code and VASP agreed within 0.05 eV on a centre and 1 point on a share nine times in ten, but another choice of orbitals often changes a share by 10 to 60% of itself, and typically moves a centre by 0.1 eV, or by 0.3 for an early metal's d and 0.7 for a metal's p."}, "notes": ["Our DFT code projects the states on free atoms' orbitals, made orthogonal by Löwdin's method, and our own script averages over energy, so counts and shares are approximate.", "A shell's centre is the mean energy of the middle 80% of its filled states, over all its element's atoms, and its marks are the means around their 10% and 90% points. Its count includes its share of the bonds, so a formally empty shell has one too.", "Energies are from the Fermi level, and states are counted down to −12 eV. A shell may have gaps between its marks, so its centre is a mean and needn't be a level. Weight in a distant band can pull a mark far out, and the centre too.", "Densities of states are of both spins, and are converged to about 5%, except beside narrow peaks and in dips. Those at the Fermi level are averaged over about 0.1 eV, so beside a steep edge they take in its tail.", "The rest of the states lies in shells that aren't named, such as most elements' outer s, or in no orbital, as between the atoms. Most metals' empty p shells aren't projected on, so their neighbours' counts and shares take in part of that weight.", "The remaining notes are on the crystal's structure and ground state.", "r²SCAN puts the magnetic metals Cr, Fe and Co too low in energy beside many of their compounds, so one that has been made can seem unstable, most of all where that element is among its competing phases.", "r²SCAN can give a metal moments that are too large, or that the real one lacks, and can choose the wrong order."], "values": {"filled_shells": {"Co 3d": {"electrons_per_atom": 7.6, "centre_eV": -2.67, "lower_mark_eV": -4.7, "upper_mark_eV": -0.4}, "Pd 4d": {"electrons_per_atom": 9.3, "centre_eV": -2.76, "lower_mark_eV": -4.8, "upper_mark_eV": -0.7}, "Cu 3d": {"electrons_per_atom": 9.8, "centre_eV": -1.99, "lower_mark_eV": -3.6, "upper_mark_eV": -0.7}}, "states_at_the_fermi_level_per_eV_per_atom": 1.13, "mean_states_per_eV_per_atom_in_ranges_from_the_fermi_level": {"−1.5 to 0 eV": 1.68, "−0.3 to 0 eV": 1.21, "0 to 0.3 eV": 0.9, "0 to 1.5 eV": 0.52}, "shares_at_the_fermi_level_percent": {"Pd 4d": 65, "Co 3d": 22, "Cu 3d": 3, "the rest": 10}, "states_at_the_fermi_level_per_eV_per_atom_of_its_element": {"Co 3d": 1.99, "Pd 4d": 0.98, "Cu 3d": 0.28}}, "structure": {"cell": {"a": 7.688}, "sites": [["Co", "4a", 0, 0, 0], ["Pd", "24d", 0, 0.25, 0.25], ["Cu", "4b", 0.5, 0.5, 0.5]], "relaxed_in": "r²SCAN", "starting_structure": "a calculated one, made by putting other elements into a structure from the Materials Project or the Crystallography Open Database and relaxing it with the learned potential PET-OMat"}, "ground_state": {"method": "r²SCAN", "program": "our DFT code", "energy_above_hull_meV_per_atom": 30, "magnetic_order": "ferromagnetic"}, "notes_on_the_results": {"notes": ["Within 1.5 eV of the Fermi level the density of states, per eV and atom and averaged over about 0.1 eV, is highest (2.09) at −1.05 eV. Within 1.5 eV of the Fermi level it is lowest (0.25) at +0.65 eV."]}, "run_times": {"this_property": ["Our DFT code, r²SCAN single point with density of states (8 atoms, 8×8×8 k-mesh, 15×15×15 k-mesh for the density of states, spin-polarised): 21 s on 16 vCPUs (AMD EPYC)."]}}